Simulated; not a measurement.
{"title": "On NiCl₂(10-14) with one added NiCl₂ unit, one Ni atom takes 1 py", "sort": "ligand addition", "process": "A model of a step in thermal atomic layer etching. Materials and reagents are varied systematically, so this pair needn't be a known or workable etch.", "surface": "NiCl₂(10-14) with one added NiCl₂ unit. The reacting atom is the added Ni. As prepared it has 4 Cl as neighbours, of which 1 Cl is terminal. But the starting surface here is a rebuilt form that a search found, 0.07 eV below the prepared one in r²SCAN+rVV10, in which the Ni atom has moved 2.9 Å and has 4 Cl as neighbours.", "notation": "Each energy is that of its equation's right side less the left, so it's negative where energy is released. What isn't in square brackets is a gas. py is pyridine.", "series": [{"series": "On chlorides, heavier halides and chlorinated surfaces, a metal atom takes 1 py", "what_changes": "the surface", "here": "NiCl₂(10-14) with one added NiCl₂ unit"}, {"series": "On NiCl₂(10-14) with one added NiCl₂ unit, one Ni atom takes 1 of a neutral base", "what_changes": "the ligand", "here": "py"}, {"series": "On NiCl₂(10-14) with one added NiCl₂ unit, one Ni atom takes one py after another", "what_changes": "their number", "here": 1}], "method": {"slab": "The slab was cut from the crystal, at r²SCAN+rVV10's lattice, as a stoichiometric and nonpolar one whose ending the learned potential PET-MAD chose. Both its sides were relaxed in r²SCAN+rVV10 before its lowest atoms were held. One formula unit was then put on top, in the lowest place that the potential found, as a model of a rough surface. Its ions start in high spin, all parallel. The searches for lower electronic states keep that order, and no Hubbard U is used. For this record DFT relaxed all but the 18 held atoms of the slab's 75 (Ni₂₅Cl₅₀), in a periodic cell of 12.48 by 12.48 Å at 112° (1.44 nm²) that is 30 Å high.", "dft": "Plane-wave PAW DFT in our DFT code, with a cutoff of 570 eV (around which the plane waves fade out), the Γ point alone, Gaussian smearing of 0.02 eV and a dipole correction. Each gas is one molecule in a box, at the same cutoff. Structures were converged on r²SCAN+rVV10's own forces, to 0.03 eV/Å unless a doubt says otherwise, by our optimiser, in which a learned potential only chooses the next point. Each energy is then a single point with a search for lower electronic states, magnetic ones included. The values in HSE06-D3(BJ), rev-vdW-DF2, RPBE and ωB97M-V are such single points on r²SCAN+rVV10's structures, and not those methods' own minima or saddles. RPBE has no dispersion term, so can put a state that dispersion binds, as it does a large adsorbed molecule, far too high.", "search": "Each changed surface was searched with the potential PET-MAD-S 1.6, learned from r²SCAN without spin, with D3(BJ) added, in 240 to 480 relaxations from random starts, short hot dynamics, ligands placed anew and hops of anions. That potential was shown Mg in place of Ni, and Zn for the reacting atom. The lowest forms were then annealed and ranked again by a second learned potential, for further starts. Only forms in which every ligand is whole and bonded to the reacting atom, and no other metal atom has moved by over 1.6 Å, were counted. Those counts include a deeper search, from new starts and with more moves of anions, for the surface without its Ni atom and 2 Cl. The vacancy was also searched without the limit on moves, which gained 0.1 eV at most. More starts were then made from these states' forms and their relatives' (with other ligands, or more or fewer, on this slab or a like one), and most were first relaxed and ranked with a second learned potential. Such a start led DFT to the given form of [the starting surface]. This record's counts and times leave out that ranking, and the starts that weren't kept. Molecules' shapes and spins were searched with the learned potential OrbMol-v2. DFT relaxed the lowest one or few of each, and its own lowest is given. A lower form may exist.", "crystal": "The bulk crystal is NiCl₂ in the space group R-3m, relaxed in r²SCAN+rVV10, with a 7×7×7 mesh of k-points. It starts as a ferromagnet, and its largest moment in μB ends at 1.7 in HSE06-D3(BJ), 1.5 in RPBE, 1.4 in rev-vdW-DF2, 1.6 in r²SCAN+rVV10 and 1.7 in ωB97M-V."}, "known_errors": ["This sort of step hasn't been checked against measurements on surfaces.", "A search with twice the effort and another seed led DFT to a form of one of the changed surfaces over 0.1 eV lower in 11 of 46 repeated cases (by up to 1.33 eV). Those repeats were made without any deeper search. On halides, slabs with 1.5 to 2.1 times the atoms changed 12 cases' energies by 0.076 eV on average (2.1% of their mean size), and by at most 0.22. VASP, on the same structures and where it found the same total moments, changed 26 cases' energies by 0.035 eV on average (1.3% of their mean size), and by at most 0.18. A finer k-mesh changed 24 cases' energies by 0.007 eV on average (0.2% of their mean size), and by at most 0.08.", "With two or more ligands on the atom, one search alone can miss a far lower form. ", "Molecules and crystals passed our check of the changes between like cases, against measured or tabulated enthalpies, which include the vibrations that these energies lack. r²SCAN+rVV10's mean errors, with their shares of the enthalpies' mean size, were 0.17 eV (5%) for 19 sublimations of halides, 0.10 eV (9%) for 13 gaseous dimers and adducts, 0.31 eV (33%) for 9 gas reactions that each exchange two to four F for Cl (half of it from InF₃ alone) and 0.33 eV (35%) for 4 reactions that form gaseous acetylacetonates. In the first two groups its values mostly lie above the enthalpies. On r²SCAN+rVV10's structures the four shares were 4, 8, 50 and 52% in HSE06-D3(BJ); 11, 10, 39 and 46% in rev-vdW-DF2; 43, 42, 41 and 53% in RPBE; 4, 5, 35 and 24% in ωB97M-V.", "Energies are electronic ones, extrapolated to no smearing, with no zero-point, thermal or entropy terms and no spin–orbit coupling. They hold for this slab and coverage, and the slab's size wasn't varied for this case.", "These are differences between minima. No barrier was calculated, nor any decomposition of the ligands, and each gas is the one written molecule, though some would condense or form larger ones."], "values": [{"quantity": "energy to take up the last ligand", "definition": "[the starting surface] + pyridine → [the surface with 1 py on its Ni atom]", "eV": {"r²SCAN+rVV10": -2.04, "HSE06-D3(BJ)": -2.07, "rev-vdW-DF2": -1.92, "RPBE": -1.01, "ωB97M-V": -2.07}, "agreement": "The 4 methods with dispersion agree on the sign, and span 0.15 eV, or 7% of r²SCAN+rVV10's value. RPBE, without dispersion, has the same sign as r²SCAN+rVV10."}, {"quantity": "energy for the atom to leave with its ligands", "definition": "[the surface with 1 py on its Ni atom] → [the surface without its Ni atom and 2 Cl] + NiCl₂(py)", "eV": {"r²SCAN+rVV10": 2.11, "HSE06-D3(BJ)": 2.06, "rev-vdW-DF2": 1.76, "RPBE": 0.27, "ωB97M-V": 2.11}, "agreement": "The 4 methods with dispersion agree on the sign, and span 0.35 eV, or 17% of r²SCAN+rVV10's value. RPBE, without dispersion, has the same sign as r²SCAN+rVV10."}, {"quantity": "energy for the atom to leave as its plain halide", "definition": "[the starting surface] → [the surface without its Ni atom and 2 Cl] + NiCl₂", "eV": {"r²SCAN+rVV10": 1.54, "HSE06-D3(BJ)": 1.44, "rev-vdW-DF2": 1.03, "ωB97M-V": 1.49}}, {"quantity": "energy of the whole removal from this site", "definition": "[the starting surface] + pyridine → [the surface without its Ni atom and 2 Cl] + NiCl₂(py)", "eV": {"r²SCAN+rVV10": 0.06, "HSE06-D3(BJ)": 0.0, "rev-vdW-DF2": -0.16, "ωB97M-V": 0.04}}, {"quantity": "energy of the whole removal from the bulk crystal", "definition": "[one Ni atom's share of the bulk crystal] + pyridine → NiCl₂(py)", "eV": {"r²SCAN+rVV10": 1.14, "HSE06-D3(BJ)": 1.12, "rev-vdW-DF2": 0.84, "RPBE": 0.01, "ωB97M-V": 1.17}, "agreement": "The 4 methods with dispersion agree on the sign, and span 0.33 eV, or 29% of r²SCAN+rVV10's value."}], "notes": ["In rev-vdW-DF2 a slab has next to no gap where r²SCAN+rVV10 gives it one, so those values are less sure.", "HSE06-D3(BJ)'s values are less sure, since the program warned of the surface with 1 py on its Ni atom (dispersion reference change).", "RPBE's values are less sure, since the program warned of the starting surface (lower energy magnetic state)."], "states": {"about": "All of these are r²SCAN+rVV10's, unless a key names another method. An atom's number is its place in the cell, and a bonded neighbour is any atom within about 1.3 times the sum of the covalent radii. Atoms' moments are Hirshfeld's. A slab's gap and edges are those of the whole thin slab at its k-points, surface states and underside included, so they aren't the material's own. Where a molecule has no bound empty level, its LUMO is a state of its box. The dipole is the whole cell's, and is positive where its positive end is on top. Numbers differ from state to state. Positions are those of the reacting atom, its ligands and their bonded neighbours, or of the atoms around a vacancy, with the vacuum along +z.", "each": [{"state": "the starting surface", "formula": "Ni₂₅Cl₅₀", "other_starts_relaxed_by_dft_lie_higher_by_eV": [0.07], "bonded_neighbours_Å": {"Ni73": "Cl74 2.17, Cl75 2.17, Cl66 2.31, Cl57 2.39"}, "bonds_that_tie_it_to_the_surface_Å": {"Ni73": [2.17, 2.17, 2.31, 2.39]}, "bader_charges_e": {"Ni73": 1.08}, "moments_muB": {"cell": 50.0, "Ni73": 1.66, "sizes on the other Ni": "1.59 to 1.62"}, "gap_eV": {"r²SCAN+rVV10": 1.29, "HSE06-D3(BJ)": 3.14}, "band_edges_from_the_vacuum_eV": {"r²SCAN+rVV10": {"highest_filled": -6.88, "lowest_empty": -5.59}, "HSE06-D3(BJ)": {"highest_filled": -7.68, "lowest_empty": -4.53}}, "dipole_e_Å": -0.1, "positions_Å": "Cl57 4.58 16.04 13.82; Cl66 2.78 13.38 14.08; Ni73 3.72 14.78 15.66; Cl74 5.49 13.60 16.13; Cl75 1.97 15.98 16.12"}, {"state": "the surface with 1 py on its Ni atom", "formula": "Ni₂₅C₅H₅NCl₅₀", "other_starts_relaxed_by_dft_lie_higher_by_eV": [0.0, 0.36, 0.41], "bonded_neighbours_Å": {"Ni73": "N76 1.96, Cl75 2.20, Cl74 2.24, Cl66 2.30"}, "bonds_that_tie_it_to_the_surface_Å": {"Ni73": [2.2, 2.24, 2.3]}, "ligands'_bonds_to_metal_atoms_Å": ["py: N76–Ni73 1.96"], "rise_from_its_starting_place_Å": 0.32, "bader_charges_e": {"Ni73": 1.11, "N76": -1.32, "sum over the ligands": 0.16}, "moments_muB": {"cell": 50.0, "Ni73": 1.64, "sizes on the other Ni": "1.59 to 1.62"}, "gap_eV": {"r²SCAN+rVV10": 1.55, "HSE06-D3(BJ)": 3.37}, "band_edges_from_the_vacuum_eV": {"r²SCAN+rVV10": {"highest_filled": -5.93, "lowest_empty": -4.38}, "HSE06-D3(BJ)": {"highest_filled": -6.73, "lowest_empty": -3.36}}, "dipole_e_Å": 0.65, "positions_Å": "Cl66 2.64 13.23 13.71; Ni73 2.79 13.53 15.99; Cl74 5.03 13.50 16.07; Cl75 2.10 15.62 16.08; N76 2.25 11.71 16.48; C77 3.08 10.66 16.42; C78 2.64 9.37 16.67; C79 1.31 9.15 16.99; C80 0.45 10.24 17.04; C81 0.96 11.50 16.79; H82 4.11 10.88 16.14; H83 3.35 8.55 16.60; H84 0.94 8.15 17.18; H85 -0.60 10.12 17.27; H86 0.32 12.38 16.80"}, {"state": "pyridine", "formula": "C₅H₅N", "bader_charges_e": {"N1": -1.24}}, {"state": "the surface without its Ni atom and 2 Cl", "formula": "Ni₂₄Cl₄₈", "other_starts_relaxed_by_dft_lie_higher_by_eV": [0.0], "bonded_neighbours_Å": {"Cl57": "Ni16 2.41, Ni22 2.41, Ni23 2.41", "Cl65": "Ni22 2.30, Ni23 2.30", "Ni22": "Cl64 2.30, Cl65 2.30, Cl46 2.32, Cl55 2.41, Cl57 2.41", "Ni23": "Cl60 2.30, Cl65 2.30, Cl48 2.32, Cl72 2.41, Cl57 2.41", "Cl72": "Ni19 2.41, Ni23 2.41, Ni24 2.41", "Ni24": "Cl60 2.30, Cl61 2.30, Cl58 2.32, Cl72 2.41, Cl59 2.41", "Ni19": "Cl53 2.38, Cl50 2.39, Cl51 2.39, Cl58 2.39, Cl48 2.39, Cl72 2.41"}, "moments_muB": {"cell": 48.0, "sizes on the other Ni": "1.59 to 1.62"}, "gap_eV": {"r²SCAN+rVV10": 1.77, "HSE06-D3(BJ)": 3.66}, "dipole_e_Å": -0.01, "positions_Å": "Ni19 12.09 2.51 11.15; Ni22 6.80 3.92 13.48; Ni23 9.66 1.99 13.48; Ni24 12.52 0.06 13.48; Cl57 9.17 4.35 13.55; Cl65 7.41 1.73 13.86; Cl72 12.03 2.42 13.55"}, {"state": "NiCl₂(py)", "formula": "NiC₅H₅NCl₂", "other_starts_relaxed_by_dft_lie_higher_by_eV": [0.31], "bonded_neighbours_Å": {"Ni1": "N4 1.99, Cl2 2.12, Cl3 2.12"}, "bader_charges_e": {"Ni1": 1.06, "Cl2": -0.61, "Cl3": -0.61, "N4": -1.3}, "moments_muB": {"molecule": 2.0, "Ni1": 1.61, "Cl2": 0.15, "Cl3": 0.15}, "homo_lumo_gap_eV": {"r²SCAN+rVV10": 1.64, "HSE06-D3(BJ)": 3.72}, "positions_Å": "Ni1 8.28 7.97 8.21; Cl2 8.76 8.88 6.36; Cl3 7.94 6.21 9.34; N4 8.02 9.48 9.48; C5 7.68 9.24 10.76; C6 7.49 10.26 11.67; C7 7.65 11.57 11.25; C8 8.00 11.82 9.93; C9 8.18 10.75 9.08; H10 7.56 8.20 11.02; H11 7.21 10.02 12.69; H12 7.51 12.39 11.95; H13 8.14 12.83 9.56; H14 8.45 10.88 8.04"}, {"state": "NiCl₂", "formula": "NiCl₂", "bonded_neighbours_Å": {"Ni1": "Cl3 2.04, Cl2 2.04"}, "bader_charges_e": {"Ni1": 0.99, "Cl3": -0.49}, "moments_muB": {"molecule": 2.0, "Ni1": 1.55, "Cl2": 0.22, "Cl3": 0.22}}]}, "run_times": ["r²SCAN+rVV10 relaxation in our DFT code, with the learned potential PET-MAD choosing the steps, 9 runs (72 to 86 atoms): 136 to 434 s each on 16 vCPUs (AMD EPYC, Intel Xeon, Intel Xeon 6975P-C).", "r²SCAN+rVV10 single point in our DFT code, with a search for lower electronic states, 9 runs (72 to 86 atoms): 109 to 458 s each on 16 vCPUs (AMD EPYC, AMD EPYC 9755, Intel Xeon).", "search for low forms with the learned potential PET-MAD and D3(BJ), 5 runs (72 to 86 atoms): 688 to 1,167 s each on 16 vCPUs (AMD EPYC, Intel Xeon).", "search for low forms with the learned potential PET-MAD and D3(BJ) (75 atoms): 799 s on 32 vCPUs (AMD EPYC).", "rev-vdW-DF2 single point in our DFT code, with a search for lower electronic states, 3 runs (72 to 86 atoms): 93 to 314 s each on 16 vCPUs (AMD EPYC, AMD EPYC 9755, Intel Xeon).", "RPBE single point in our DFT code, with a search for lower electronic states, 3 runs (72 to 86 atoms): 63 to 123 s each on 16 vCPUs (AMD EPYC, AMD EPYC 9755, Intel Xeon).", "HSE06-D3(BJ) single point in our DFT code, with a search for lower electronic states (75 atoms): 23 s on one H100.", "ωB97M-V single point in our DFT code, with a search for lower electronic states (75 atoms): 65 s on one H100.", "anneals by molecular dynamics, and relaxations with a learned potential, and not DFT, 3 runs (72 to 86 atoms): 39 to 115 s each on one shared H100.", "HSE06-D3(BJ) single point in our DFT code, with a search for lower electronic states, 2 runs (72 to 86 atoms): 20 to 29 s each on one H200.", "ωB97M-V single point in our DFT code, with a search for lower electronic states, 2 runs (72 to 86 atoms): 67 to 96 s each on one H200.", "search for a molecule's low forms with the learned potential OrbMol-v2, 3 runs (3 to 14 atoms): 17 to 50 s each on 8 vCPUs (AMD EPYC, Intel Xeon).", "r²SCAN+rVV10 relaxation of a molecule in our DFT code, with the learned potential OrbMol-v2 choosing the steps, 4 runs (3 to 14 atoms): 65 to 348 s each on 16 vCPUs (AMD EPYC).", "r²SCAN+rVV10 single point of a molecule in our DFT code, with a search for lower electronic states, 2 runs (3 to 11 atoms): 74 to 88 s each on 8 vCPUs (AMD EPYC).", "rev-vdW-DF2 single point of a molecule in our DFT code, with a search for lower electronic states, 2 runs (3 to 11 atoms): 30 to 54 s each on 8 vCPUs (AMD EPYC).", "RPBE single point of a molecule in our DFT code, with a search for lower electronic states, 2 runs (3 to 11 atoms): 16 to 25 s each on 8 vCPUs (AMD EPYC).", "HSE06-D3(BJ) single point of a molecule in our DFT code, with a search for lower electronic states (11 atoms): 37 s on 8 vCPUs (AMD EPYC).", "ωB97M-V single point of a molecule in our DFT code, with a search for lower electronic states (11 atoms): 92 s on 8 vCPUs (AMD EPYC).", "r²SCAN+rVV10 single point of a molecule in our DFT code, with a search for lower electronic states, 2 runs (14 atoms): 148 to 184 s each on 16 vCPUs (AMD EPYC).", "rev-vdW-DF2 single point of a molecule in our DFT code, with a search for lower electronic states (14 atoms): 108 s on 16 vCPUs (AMD EPYC).", "RPBE single point of a molecule in our DFT code, with a search for lower electronic states (14 atoms): 72 s on 16 vCPUs (AMD EPYC).", "HSE06-D3(BJ) single point of a molecule in our DFT code, with a search for lower electronic states, 2 runs (3 to 14 atoms): 13 to 24 s each on one H200.", "ωB97M-V single point of a molecule in our DFT code, with a search for lower electronic states, 2 runs (3 to 14 atoms): 22 to 41 s each on one H200.", "r²SCAN+rVV10 single point of the bulk crystal in our DFT code, with a search for lower electronic states (3 atoms): 4 s on 16 vCPUs (AMD EPYC).", "rev-vdW-DF2 single point of the bulk crystal in our DFT code, with a search for lower electronic states (3 atoms): 5 s on 16 vCPUs (AMD EPYC).", "RPBE single point of the bulk crystal in our DFT code, with a search for lower electronic states (3 atoms): 4 s on 16 vCPUs (AMD EPYC).", "HSE06-D3(BJ) single point of the bulk crystal in our DFT code, with a search for lower electronic states (3 atoms): 46 s on 16 vCPUs (AMD EPYC).", "ωB97M-V single point of the bulk crystal in our DFT code, with a search for lower electronic states (3 atoms): 14 s on one H200."]}